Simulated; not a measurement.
{"fragment": "Ir(C2H4)2Cp", "formula": "IrC9H13", "covered_by": "NH*, 9 in the cell, or 5.6 a nm²", "abbreviations": {"Cp": "cyclopentadienyl, C5H5"}, "face": "Ir(111)", "about": "Part of a network of reactions for the thermal atomic layer deposition of Ir on itself. The slab was cut from the crystal at rev-vdW-DF2's lattice (a = 3.859 Å), and is 11.1 Å thick, with its lowest 67% of atoms held. In rev-vdW-DF2's tests of this slab with Cl, CO and an adatom, a finer k-mesh than the energies' moved an energy of adsorption by up to 0.02 eV (1.0%), a wider cell (where the site was the same) by 0.05 eV (2.3%), and more held layers by 0.06 eV (2.9%), where the percentages are of those energies' mean size.", "method": "Plane-wave PAW DFT in our DFT code. rev-vdW-DF2 made the structures and vibrations, from starts that learned potentials proposed, and r²SCAN+rVV10, optB88-vdW and RPBE are single points on those structures. optB88-vdW is close kin to rev-vdW-DF2, so their agreement shows little. RPBE has no dispersion, so it binds large fragments too weakly, to the slab and to each other. A star marks what is adsorbed. Energies are electronic, with no zero-point energy unless they say so. PET-MAD ran with D3 dispersion. The slab is Ir150, with its lowest 100 atoms held, in a cell of 1.61 nm² by 32.5 Å, with a dipole correction. Its k-mesh is 2×2 shifted for structures and 3×3 shifted for energies, which are extrapolated from a Gaussian smearing of 0.2 eV. Each energy had a search for lower electronic states. rev-vdW-DF2's also tested for a magnet, and the other methods have spin only where it found one. In a bond or a structure the slab's atoms are marked (s) and the layer's (l), and z is from the slab's highest atom under the layer alone. Atoms count as bonded within 1.22 times the sum of their covalent radii plus 0.1 Å, and hollows of different stacking aren't told apart. Wavenumbers are with the slab held still, so by the reduced mass the stretch of a bond to one of its atoms is too low, by up to about half where that atom is much the lighter. The layer is held still too, so the stretch of a heavy atom's bond to one of its light atoms can be several times too low. The layer's copies are spectators, and whatever the equation names is added to them. Every structure has that same count, which stay whole on the slab but are arranged anew, and its energy is taken against the layer alone, as its own search arranged it, which needn't be the lowest way. What is added can squeeze the spectators into the rest of a small cell, which can cost more than on a wide face at this coverage. Only a metal atom that is added, bare or in a complex, may bond to spectators, and not if one of its ligands is their like. Any other bond to one counts as another species, and so as another step. Whether such a layer would form, or last at a process's temperature, isn't tested here.", "the_layer_alone_in_rev-vdW-DF2": {"copies_by_their_bonds": {"N to 3 Ir": 9}}, "known_errors": ["Against 9 binding energies of H, O and small molecules on Ru, Rh and Ir, derived from measurements, the mean absolute error was 0.33 eV (29% of the mean size) in rev-vdW-DF2, 0.49 (43%) in r²SCAN+rVV10, 0.33 (29%) in optB88-vdW and 0.29 (25%) in RPBE. In rev-vdW-DF2, all of them were too strong. RPBE's error is mostly that of NH₃ and two alkanes, which it binds too weakly or not at all. In rev-vdW-DF2, 7 differences between them of over 0.2 eV (0.61 on average) were 25% off, and 100% had the right sign. So rev-vdW-DF2 missed our pass mark (0.2 eV and 25%, with differences under 50% off and 85% right in sign). Trends between faces are barely tested. No measured case had a halogen, a precursor or a large ligand, or was on Mo or a compound.", "In all 26 whole reactions that were checked against tabulated enthalpies (of metal halides, carbonyls and RuO₄), all four methods put the way from the gaseous precursor to the film too far uphill, by a mean 1.6 to 1.9 eV a molecule (47% to 57% of the mean size). Their spread doesn't show this error, and how it's shared among the steps is unknown.", "That check is of clean faces. Among spectators only two values were checked, water's binding among O on Ru and CO's barrier to burning among O on Rh (with 0.44 of a layer, against the measured 0.5), and the mean absolute error was 0.18 eV (20% of the mean size) in rev-vdW-DF2, 0.33 (37%) in r²SCAN+rVV10, 0.18 (21%) in optB88-vdW and 0.27 (30%) in RPBE. These are too few for a pass.", "A lower arrangement may exist. A fragment that is no step's reactant has seldom had such a start.", "Of 161 random states and tops on covered faces, a search twice as long from another seed found one lower by over 0.1 eV for 29 (18%), by 1.12 eV at most, and only a higher one for 25. It found one for 1 of the 2 that had none.", "In 14 random cases with no spin in the narrower cells, VASP's r²SCAN+rVV10 gave the saddles' heights over their two ends within 0.008 eV of this program's on average (1.0% of their mean size), and 0.04 eV at worst."], "search": "The learned potential PET-MAD relaxed 56 starts, and then 32 changes to the lowest. The starts brought the free molecule down onto the layer or into a hole in it, or took its poses from the clean face, so a lower form may lie behind a barrier. Another learned potential relaxed the lowest again. DFT relaxed 5 of the proposed structures. The given state is from one that was taken from the path of a step.", "reaction": "Ir(C2H4)2Cp(g) → Ir(C2H4)2(Cp)*", "its_energy_eV": {"covered": {"rev-vdW-DF2": -0.91, "r²SCAN+rVV10": -1.12, "optB88-vdW": -1.09, "RPBE": 0.14, "range": "1.26 eV, 155% of their mean size (0.21 eV without RPBE)", "signs": "differ, but only by RPBE's"}, "clean": {"rev-vdW-DF2": -1.07, "r²SCAN+rVV10": -1.4, "optB88-vdW": -1.12, "RPBE": 0.33}}, "rise_from_the_clean_face_eV": {"rev-vdW-DF2": 0.16, "r²SCAN+rVV10": 0.28, "optB88-vdW": 0.03, "RPBE": -0.2, "range": "0.48 eV, 287% of their mean size (0.25 eV without RPBE)", "signs": "differ, but only by RPBE's"}, "in_rev-vdW-DF2": {"bonded": "it lies clear of the slab", "bonded_on_the_clean_face": "C to 1 Ir", "bonds_to_the_slab_Å": "none, and the nearest contact is 3.17 Å", "own_bonds_Å": {"Ir1–C2": 2.11, "Ir1–C5": 2.13, "C2–C5": 1.44, "Ir1–C8": 2.12, "Ir1–C11": 2.13, "C8–C11": 1.44, "Ir1–C14": 2.29, "Ir1–C16": 2.22, "C14–C16": 1.44, "Ir1–C18": 2.24, "C16–C18": 1.44, "Ir1–C20": 2.24, "C18–C20": 1.44, "Ir1–C22": 2.31, "C14–C22": 1.42, "C20–C22": 1.44}, "bader_charge_e": 0.01, "bader_charges_e": {"Ir1": 0.55, "C2": -0.1, "C5": -0.12, "C8": -0.1, "C11": -0.12, "C14": -0.1, "C16": -0.12, "C18": -0.09, "C20": -0.11, "C22": -0.1}, "work_function_eV": {"the_layer_alone": 3.64, "with_it": 3.59}, "wavenumbers_cm-1": "18 26 37 48 65 74 75 98 159 170 239 251 301 327 336 450 457 526 542 583 585 779 786 793 800 806 811 814 827 841 877 894 902 913 958 979 983 992 995 1005 1035 1044 1095 1155 1167 1176 1180 1239 1326 1336 1390 1406 1419 1428 1461 1473 2981 2994 3000 3007 3049 3056 3078 3081 3088 3101 3129 3133 3158", "to_the_nearest_spectators_Å": ["Ir1–H(l) 2.43", "C22–H(l) 2.89", "C11–H(l) 2.93"], "structure_Å": "Ir1 0.00 0.00 4.53; C2 -1.00 1.71 5.26; H3 -0.34 2.54 5.53; H4 -1.73 1.47 6.04; C5 -1.35 1.52 3.88; H6 -0.95 2.20 3.11; H7 -2.32 1.10 3.61; C8 1.80 0.99 5.05; H9 1.68 1.84 5.73; H10 2.57 0.28 5.38; C11 1.55 1.16 3.65; H12 2.13 0.60 2.91; H13 1.22 2.14 3.27; C14 -1.13 -1.81 3.70; H15 -1.82 -1.75 2.86; C16 -1.45 -1.58 5.09; H17 -2.44 -1.36 5.48; C18 -0.26 -1.77 5.87; H19 -0.18 -1.73 6.95; C20 0.80 -2.05 4.94; H21 1.84 -2.23 5.20; C22 0.26 -2.11 3.61; H23 0.81 -2.28 2.69; H(l) -0.24 0.20 2.12; H(l) -0.16 -4.57 2.16; H(l) 3.69 2.50 2.16"}, "notes": ["Ir(C2H4)2(Cp)* is bound differently on the clean face (C to 1 Ir), so the two faces' values are of unlike states."], "run_times": ["a search for a fragment's layers with the learned potential PET-MAD (200 atoms): 5,851 s on 16 vCPUs (AMD EPYC).", "anneals by molecular dynamics, and relaxations with a learned potential, and not DFT (168 atoms): 184 s on one shared H100.", "relaxations with a learned potential, and not DFT, 2 runs (168 to 191 atoms): 2 s each on one shared H100.", "rev-vdW-DF2 relaxation of a slab in our DFT code, 10 runs (168 to 191 atoms): 226 to 2,346 s each on 16 vCPUs (AMD EPYC, Intel Xeon).", "a run of our DFT code that needed more memory, 4 runs (168 to 191 atoms): 299 to 412 s each on 16 vCPUs (AMD EPYC, Intel Xeon).", "rev-vdW-DF2 single point on a slab in our DFT code, with a search for lower electronic states, 4 runs (168 to 191 atoms): 956 to 1,170 s each on 32 vCPUs (AMD EPYC).", "a search for a fragment's poses with the learned potential PET-MAD (173 atoms): 1,392 s on 16 vCPUs (AMD EPYC).", "a search for a fragment's poses among spectators with the learned potential PET-MAD (191 atoms): 1,014 s on 16 vCPUs (Intel Xeon).", "r²SCAN+rVV10 single point on a slab in our DFT code, with a search for lower electronic states, 3 runs (168 to 191 atoms): 793 to 1,505 s each on 16 vCPUs (AMD EPYC, Intel Xeon).", "optB88-vdW single point on a slab in our DFT code, with a search for lower electronic states, 3 runs (168 to 191 atoms): 282 to 429 s each on 16 vCPUs (AMD EPYC, Intel Xeon).", "RPBE single point on a slab in our DFT code, with a search for lower electronic states, 3 runs (168 to 191 atoms): 225 to 333 s each on 16 vCPUs (AMD EPYC, Intel Xeon).", "rev-vdW-DF2 single point on a slab in our DFT code, with a search for lower electronic states, 2 runs (168 atoms): 105 to 129 s each on 16 vCPUs (AMD EPYC).", "rev-vdW-DF2 force constants of an adsorbate by finite differences in our DFT code, 4 runs (191 atoms): 2,127 to 2,440 s each on 16 vCPUs (AMD EPYC)."]}